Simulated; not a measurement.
{"formula": "GdAg3Br6", "space_group": "C2", "property": "magnetic ground state among collinear orders", "method": {"name": "r²SCAN+rVV10", "program": "dft", "known_error": "On compounds whose moments are Gd's in our tests, it told rightly whether a magnet has a net moment or is an antiferromagnet in 74 of 88, and gave a net moment to 14 of the 68 antiferromagnets. Its competing phases and elements may have used any of our builds. Put on one zero, their energies agreed within 0.13 meV per atom in nine of ten, but about one magnetic run in fifty ended in another state."}, "notes": ["The moments are spins alone, and a site's is that within a sphere whose radius is about 0.4 of its atom's shortest bond.", "The gap of a halide in r²SCAN+rVV10 is typically 25 to 35% too narrow, by our tests."], "caution": "Some of these results are doubtful; see the notes after them.", "structure": {"cell": {"a": 7.015, "b": 12.089, "c": 6.99, "beta": 109.52}, "sites": [["Ag", "2a", 0, 0, 0], ["Ag", "2a", 0, 0.3425, 0], ["Ag", "2b", 0, 0.834, 0.5], ["Gd", "2a", 0, 0.6718, 0], ["Br", "4c", 0.248, 0.8361, 0.2562], ["Br", "4c", 0.248, 0.172, 0.2442], ["Br", "4c", 0.2482, 0.5079, 0.2527]], "relaxed_in": "r²SCAN+rVV10", "starting_structure": "a calculated one, made by putting other elements into a structure from the Materials Project or the Crystallography Open Database and relaxing it with the learned potential PET-OMat"}, "values": {"magnetic_order": "ferromagnetic", "kind_of_order_is_decided_in_this_method": false, "net_moment_μB_per_formula_unit": 7.0, "magnetisation_T": 0.29, "site_moments_μB": {"Gd": 6.96}, "list_of_orders": [{"order": "spins opposed in all of the Gd–Gd pairs at 6.99 Å and none at 7.02 Å", "energy_meV_per_magnetic_atom": -0.1}, {"order": "spins opposed in 1/3 of the Gd–Gd pairs at 6.99 Å and all at 7.02 Å", "energy_meV_per_magnetic_atom": 0.0}, {"order": "spins opposed in 1/3 of the Gd–Gd pairs at 6.99 Å and none at 7.02 Å", "energy_meV_per_magnetic_atom": 0.0}, {"order": "spins opposed in 2/3 of the Gd–Gd pairs at 6.99 Å and all at 7.02 Å", "energy_meV_per_magnetic_atom": 0.0}, {"order": "parallel spins", "energy_meV_per_magnetic_atom": 0}]}, "ground_state": {"method": "r²SCAN+rVV10", "program": "dft", "energy_above_hull_meV_per_atom": 24}, "notes_on_the_results": {"notes": ["By their coarse meshes of k-points, the list's energies can be several meV off.", "The lowest orders that were compared lie within 1 meV per magnetic atom of each other, so in this method the crystal would order only below about 10 K, if at all, unless other pairs of spins couple more strongly.", "The magnetic order is undecided, since the lowest states are too close to rank with confidence. One of them has opposed spins and no net moment, and the values are for another.", "No state is clearly lower than this one, of those found from six collinear starts. The list's distances and energies, per Gd, are from rougher runs with fewer k-points, on the structure relaxed from parallel spins. With the full k-points, and relaxed only where that promised a gain, the best other state lies 0.1 meV per Gd lower. That is so slight that parallel spins are shown by convention. The list leaves out further states, from 0.0 up."]}}